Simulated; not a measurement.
{"formula": "CdInCrS4", "space_group": "Imma", "property": "relaxed structure and formation energy", "method": {"name": "r²SCAN", "program": "dft", "known_error": "On compounds other than oxides and halides in our tests, it missed measured formation enthalpies by 0.06 eV per atom and volumes by 1.6% on average. Its competing phases and elements may have used any of our builds. Put on one zero, their energies agreed within 0.13 meV per atom in nine of ten, but about one magnetic run in fifty ended in another state."}, "notes": ["A learned potential took the relaxation's first steps, and DFT finished it. No distortion of lower symmetry was looked for, except any that an order of spins or orbitals brings, so the crystal may be unstable against one.", "The hull is built from a list of measured and predicted phases of these elements, in the same method. Most of those were relaxed by a learned potential and then loosely by DFT, which in a few left the potential's cell as it was.", "In our tests the cohesive energies of 22 transition metals missed by 0.4 eV per atom on average, and a compound carries its elements' errors in proportion.", "A label such as S1 counts that element's sites, in the structure's order.", "Our list of phases has no other structure of this formula, so none was compared.", "The relaxed crystal is itself among the listed phases, one from the Materials Project.", "Its gap is called direct or indirect in the zone of the magnetic cell, which is twice as large as the crystal's primitive cell and folds its bands.", "r²SCAN can choose the wrong magnetic order, or give one to a crystal that really has none."], "caution": "Some of these results are doubtful; see the notes after them.", "values": {"formation_energy_eV_per_atom": -0.891, "energy_above_hull_meV_per_atom": 24, "cohesive_energy_eV_per_atom": 3.57, "band_gap_eV": 1.63, "gap_is_direct": false, "least_direct_gap_eV": 1.79, "density_g_per_cm3": 4.54, "volume_Å3_per_atom": 21.31, "magnetic_order": "antiferromagnetic", "kind_of_order_is_decided_in_this_method": true, "net_moment_μB_per_formula_unit": 0.0, "dimensions_of_bonding": 3, "is_polar": false, "nearest_neighbours_Å": {"Cr–S": 2.44, "Cd–S": 2.51, "In–S": 2.59}, "neighbours": {"Cd": "4 S (2 at 2.51 and 2 at 2.54 Å) [CdS₄ tetrahedron, angles 101 to 115°]", "In": "6 S (4 at 2.59 and 2 at 2.64 Å) [InS₆ octahedron, angles 81 to 99°]", "Cr": "6 S (2 at 2.44 and 4 at 2.46 Å) [CrS₆ octahedron, angles 82 to 98°]", "S1": "2 Cr at 2.46 Å, 1 Cd at 2.54 Å and 1 In at 2.64 Å", "S2": "1 Cr at 2.44 Å, 1 Cd at 2.51 Å and 2 In at 2.59 Å"}, "shortest_distances_of_other_pairs_Å": {"Cr–Cr": 3.7, "In–Cr": 3.76, "In–In": 3.76}, "lowest_mixture_of_other_formulas": [{"formula": "CdCr2S4", "space_group": "Fd-3m", "share_of_atoms": 0.5, "formation_energy_eV_per_atom": -1.015, "structure_is_from": "the Materials Project"}, {"formula": "CdIn2S4", "space_group": "Fd-3m", "share_of_atoms": 0.5, "formation_energy_eV_per_atom": -0.814, "structure_is_from": "the Materials Project"}], "energy_above_that_mixture_meV_per_atom": 24}, "structure": {"cell": {"a": 7.408, "b": 7.521, "c": 10.71}, "sites": [["Cd", "4e", 0, 0.25, 0.6264], ["In", "4a", 0, 0, 0], ["Cr", "4c", 0.25, 0.25, 0.25], ["S", "8h", 0, 0.0342, 0.2453], ["S", "8i", 0.2379, 0.25, 0.0227]], "relaxed_in": "r²SCAN", "before_relaxation": {"source": "a calculated one from the Materials Project", "space_group": "Imma", "cell": {"a": 7.478, "b": 7.582, "c": 10.721}, "sites": [["Cd", "4e", 0, 0.25, 0.6265], ["In", "4a", 0, 0, 0], ["Cr", "4c", 0.25, 0.25, 0.25], ["S", "8h", 0, 0.0383, 0.2464], ["S", "8i", 0.2371, 0.25, 0.023]]}}, "notes_on_the_results": {"notes": ["Through its 4 S, Cd shares corners with 6 In and 6 Cr. Through its 6 S, In shares edges with 2 In and 4 Cr, and corners with 6 Cd. Through its 6 S, Cr shares edges with 4 In and 2 Cr, and corners with 6 Cd.", "The formation energy is relative to hcp Cd, tetragonal In, antiferromagnetic bcc Cr and orthorhombic S₈.", "Without a U, the gap in r²SCAN of a compound with moments on an open d shell can be several times too narrow."]}, "run_times": {"relaxation_and_ground_state": ["The learned potential PET-OMat, first guess at the structure, which DFT may not use (14 atoms): 17 s on 4 vCPUs (AMD EPYC).", "r²SCAN single point, 10 runs: from 8 s (14 atoms, 3×3×3 k-mesh, light settings) to 71 s (28 atoms, 64 k-points, spin-polarised) on 4 vCPUs, summing to 3.7 min.", "r²SCAN single point (14 atoms, 3×3×3 k-mesh, spin-polarised, light settings): 3 s on one H100 GPU.", "r²SCAN single point, 3 runs (spin-polarised): from 6 s to 9 s (both of those: 28 atoms, 16 k-points, light settings) on 16 vCPUs (AMD EPYC), summing to 23 s.", "r²SCAN relaxation (14 atoms, 3×3×3 k-mesh, spin-polarised, 5 steps): 4 s on one H100 GPU.", "r²SCAN single point with band energies (28 atoms, 64 k-points, bands at 42 k-points, spin-polarised): 77 s on 4 vCPUs (Intel Xeon 6975P-C).", "r²SCAN single point with band energies, 2 runs (28 atoms, 64 k-points, spin-polarised): 25 s (bands at 7 k-points) and 26 s (bands at 19 k-points) on 16 vCPUs (Intel Xeon).", "Together these used 41 vCPU-minutes and 7 s of an H100."]}}